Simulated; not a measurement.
{"formula": "AgCuZnSnTe4", "space_group": "I-4", "property": "point defect", "of": {"defect": "Te vacancy"}, "method": {"name": "r²SCAN+rVV10 supercell at one k-point, searched from several starting structures in PBEsol, corrected for its size, and set against HSE06's band edges", "program": "VASP 6.6.1, with our DFT code for the band edges and the permittivity, and pydefect 0.10.1 for the correction", "known_error": "Seven anion vacancies' levels were 0.6 eV from measured ones on average; formation energies were 0.5 eV off for Schottky and Frenkel pairs, nearly all in halides, and a like calculation of neutral oxygen vacancies was 0.8 eV off; those tests had no host whose gap r²SCAN closes."}, "notes": ["Charges from +2 to 0 were calculated, in a supercell of 48 atoms whose images lie 11.6 Å apart. There, at one mean-value k-point, away from Γ, VASP relaxed six defect structures with PBEsol, and then, with r²SCAN+rVV10, the best at each charge that the defect held. A relaxation stops, often at its first step in the second functional, once it is predicted to gain under 4 meV more in the first or 8 meV in the second, and that gain is counted. One that runs out of steps may have up to 50 meV left. The size correction (after Kumagai and Oba) uses a static permittivity of 10.8 to 11.4 by axis, from our DFT code's perturbation theory with r²SCAN. That functional gives this crystal next to no gap, so the permittivity is a rough one, from a coarse k-mesh that avoids the points of high symmetry, and with the response to a field in HSE06.", "The remaining notes are on the crystal's structure and ground state.", "r²SCAN+rVV10 puts Cu's and Ag's filled d levels too high, so such a compound's gap is typically 0.6 to 1.1 eV too narrow, and can close."], "caution": "Some of these results are doubtful; see the notes after them.", "values": {"host_band_gap_eV": 0.44, "stable_charges": [0], "further_charges_may_be_stable": true, "transition_levels": [], "formation_energy_with_fermi_level_at_valence_band_top_eV": {"0": 1.76}, "formation_energy_with_fermi_level_in_mid_gap_eV": 1.76, "growth_for_these_energies": {"favours_the_defect": "most", "chemical_potentials_from_elements_at_0_K_eV": {"Te": 0.0}, "in_equilibrium_with": ["the phases into which the crystal would decompose, in its place", "elemental Te"]}}, "structure": {"cell": {"a": 6.198, "c": 12.423}, "sites": [["Ag", "2a", 0, 0, 0], ["Cu", "2b", 0, 0, 0.5], ["Zn", "2c", 0, 0.5, 0.25], ["Sn", "2d", 0, 0.5, 0.75], ["Te", "8g", 0.2263, 0.2468, 0.3807]], "relaxed_in": "r²SCAN+rVV10", "starting_structure": "a calculated one from the Open Quantum Materials Database"}, "ground_state": {"method": "r²SCAN+rVV10", "program": "our DFT code", "energy_above_hull_meV_per_atom": 26, "magnetic_order": "none"}, "notes_on_the_results": {"notes": ["Aligned by the mean electrostatic potential, HSE06's valence-band top lies 0.34 eV below r²SCAN+rVV10's, and its conduction-band bottom 0.12 eV above r²SCAN+rVV10's, whose bands overlap by 0.03 eV with the supercell's settings. Since its bands meet or nearly do, r²SCAN+rVV10's edges needn't be the same states as HSE06's, so whatever rests on them is rough. Spin–orbit coupling is left out, and may narrow that gap by up to a few tenths of an eV. Unless it is said below, a deep level stays put while those edges move, so its depth changes by that edge's shift.", "The defect is neutral at every Fermi level, with no level in the gap.", "At a charge of 0, its nearest Cu (at first 2.55 Å away) moves about 0.6 Å outwards, its nearest Zn (at first 2.66 Å away) moves about 0.65 Å outwards, its nearest Ag (at first 2.75 Å away) moves about 0.45 Å outwards, and its nearest Sn (at first 2.80 Å away) moves about 0.65 Å inwards.", "These energies put the crystal 26 meV per atom above its competing phases of other formulas, which is within the functional's error, so it is taken as level with them, which narrows the chemical potentials' range or fixes them.", "No run was made at a negative charge, since the search stops where PBEsol shows no level of the defect's own for more electrons, so such a state isn't ruled out."]}, "run_times": {"this_property": ["Our DFT code, r²SCAN single point, 2 runs (8 atoms): 9 s (36 k-points) and 49 s (432 k-points) on 4 vCPUs (Intel Xeon).", "Our DFT code, r²SCAN single point with band energies, 3 runs (8 atoms): from 30 s (75 k-points, bands at 4 k-points) to 54 s (200 k-points, bands at 143 k-points) on 4 vCPUs, summing to 1.9 min.", "Our DFT code, r²SCAN single point with band energies (8 atoms, 200 k-points, bands at 476 k-points): 4 s on one H100 GPU.", "Our DFT code, HSE06 single point with band energies, 2 runs (8 atoms, 75 k-points): 65 s (bands at 3 k-points) and 1.9 min (bands at 2 k-points) on 16 vCPUs (AMD EPYC).", "Our DFT code, HSE06 single point (8 atoms, 75 k-points): 60 s on 16 vCPUs (Intel Xeon 6975P-C).", "Our DFT code, r²SCAN DFPT permittivity and Born charges with their ground state, stopped by an error (8 atoms, 32 k-points): 16 s on 16 vCPUs (AMD EPYC).", "Our DFT code, HSE06 DFPT permittivity and Born charges with their ground state (8 atoms, 32 k-points): 26 min on 16 vCPUs (Intel Xeon 6975P-C).", "Our DFT code, r²SCAN DFPT Γ-point phonons with their ground state (8 atoms, 32 k-points): 63 min on 4 vCPUs (Intel Xeon 6975P-C).", "pydefect, finite-size charge corrections, 4 runs: 2 s each on 4 vCPUs, summing to 8 s.", "Its runs, timed or not, include those on the perfect crystal, and any on an element, but not those behind its hull of competing phases."]}}